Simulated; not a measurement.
{"formula": "Y5O4F7", "space_group": "Aea2", "property": "spin–orbit splittings at the band edges", "method": {"name": "r²SCAN with spin–orbit coupling", "program": "dft", "known_error": "In our tests on 11 semiconductors with no atom heavier than tellurium, r²SCAN's split-off energies were typically 5% under the measured ones (in Carrier and Wei, arXiv:cond-mat/0403409), while its gaps are usually too narrow, and its spin splittings have had only one test against measurement (Sakano et al., arXiv:1205.3005)."}, "notes": ["The bands, and so the gap, were made self-consistent with spin–orbit coupling, with no atom moved.", "The remaining notes are on the crystal's structure and ground state.", "The gap in r²SCAN is typically 20 to 30% too narrow, by our tests."], "structure": {"cell": {"a": 10.83, "b": 27.65, "c": 5.541}, "sites": [["Y", "8b", 0.1032, 0.0497, 0], ["Y", "8b", 0.1036, 0.3525, 0.4427], ["Y", "8b", 0.1045, 0.4506, 0.9937], ["Y", "8b", 0.1081, 0.1483, 0.4708], ["Y", "8b", 0.1122, 0.2486, 0.0206], ["O", "4a", 0, 0, 0.2587], ["O", "4a", 0, 0, 0.7585], ["O", "8b", 0.0127, 0.3972, 0.7192], ["O", "8b", 0.0138, 0.1002, 0.7165], ["O", "8b", 0.0172, 0.2025, 0.741], ["F", "8b", 0.0263, 0.2999, 0.7418], ["F", "8b", 0.192, 0.2436, 0.3946], ["F", "8b", 0.1962, 0.1704, 0.0976], ["F", "8b", 0.2123, 0.3234, 0.0915], ["F", "8b", 0.2292, 0.4113, 0.3172], ["F", "8b", 0.2274, 0.0866, 0.339], ["F", "8b", 0.2476, -0.0011, 0.1542]], "relaxed_in": "r²SCAN", "starting_structure": "a calculated one from the Materials Project"}, "values": {"r²SCAN_gap_without_the_coupling_eV": 5.95, "r²SCAN_gap_with_the_coupling_eV": 5.94, "valence_top_at": "Γ", "conduction_bottom_at": "Γ", "valence_spin_splitting_meV": 0, "valence_spin_splitting_coefficient_α_eV_Å": "under 0.05", "conduction_spin_splitting_meV": 0, "conduction_spin_splitting_coefficient_α_eV_Å": "under 0.05"}, "ground_state": {"method": "r²SCAN", "program": "dft", "energy_above_hull_meV_per_atom": 13, "magnetic_order": "none"}, "notes_on_the_results": {"notes": ["Without the coupling, neither edge is a threefold level that lies clear of the other bands, so no split-off energy is given.", "Spins at the valence edge: the band's two branches lie within 1 meV of each other. Near Γ they have no splitting that is linear in k, or one with a coefficient under 0.05 eV Å.", "Spins at the conduction edge: the band's two branches lie within 1 meV of each other. Near Γ they have no splitting that is linear in k, or one with a coefficient under 0.05 eV Å."]}, "run_times": {"this_property": ["r²SCAN+SOC single point with band energies (64 atoms, 20 k-points, with a search for the band edges over many further k-points): 10 min on 16 vCPUs (Intel Xeon)."]}}